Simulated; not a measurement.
{"formula": "LiNb6Cl19", "space_group": "Pmma", "property": "refractive index and optical absorption", "method": {"name": "r²SCAN+rVV10 by independent particles, moved to HSE06's gap, without excitons, local fields, phonons or spin–orbit coupling", "program": "dft", "known_error": "In our tests on 54 crystals with direct gaps over 1.2 eV, it missed the refractive index measured below the gap by 3% on average, while Abbe numbers were about a quarter too high, and absorption near the edge was often only half the measured."}, "notes": ["Local fields would lower the index and the absorption most for light polarised perpendicular to its layers. In our tests on four layered semiconductors, that index less the one within the layers was 0.2 to 0.6 too high, so a large birefringence may be half the real one, and a small one many times too small or of the wrong sign.", "The onsets share the error of HSE06's gap. We have no test on such crystals, and in our tests on other compounds of early transition metals HSE06 was usually wider than the measured gap, mostly an edge of absorption, by 0.4 to 1.0 eV.", "Coordinates of k are in the reciprocal axes of the conventional cell."], "caution": "The crystal's structure or ground state is in some doubt; see the notes after the results.", "values": {"refractive_index_at_long_wavelengths": 2.34, "electronic_permittivity": 5.46, "refractive_index_at_589_nm": 2.18, "refractive_index_at_589_nm_by_polarisation": {"along a": 2.12, "along b": 2.15, "along c": 2.29}, "birefringence_at_long_wavelengths": 0.301, "birefringence_at_589_nm": 0.174, "abbe_number": null, "onset_of_direct_absorption_at_1_per_μm_eV": 1.76, "onset_above_band_gap_eV": 0.08, "onset_of_direct_absorption_at_10_per_μm_eV": 1.98, "direct_absorption_at_589_nm_per_μm": 15, "efficiency_of_an_ideal_solar_cell_0.5_μm_thick_by_direct_absorption_percent": 22.8}, "structure": {"cell": {"a": 28.051, "b": 6.772, "c": 6.411}, "sites": [["Li", "2a", 0, 0, 0], ["Nb", "4j", 0.1893, 0.5, 0.2832], ["Nb", "8l", 0.1057, 0.2879, 0.1561], ["Cl", "2f", 0.25, 0.5, 0.5806], ["Cl", "4i", 0.0557, 0, 0.3099], ["Cl", "4i", 0.1534, 0, 0.0119], ["Cl", "4j", 0.0505, 0.5, 0.3373], ["Cl", "4j", 0.1547, 0.5, 0.9345], ["Cl", "4k", 0.25, 0.2619, 0.1356], ["Cl", "8l", 0.0552, 0.2539, 0.8573], ["Cl", "8l", 0.1507, 0.2456, 0.4795]], "relaxed_in": "r²SCAN+rVV10", "starting_structure": "a measured one from the Crystallography Open Database"}, "ground_state": {"method": "r²SCAN+rVV10", "program": "dft", "energy_above_hull_meV_per_atom": 0, "magnetic_order": "none"}, "notes_on_the_results": {"notes": ["Every transition is moved up by 0.73 eV, which makes the least direct gap 1.68 eV, as in HSE06. That is also its band gap.", "The transition across r²SCAN+rVV10's least direct gap, at the zone-boundary point k = (0, 0.5, 0), is forbidden or nearly so: its Kane energy 2|p|²/m is under 0.01 eV. The first transition at that point whose mean Kane energy is 1 eV or more lies 1.86 eV higher.", "Some polarisation reaches 1 per μm at 1.73 eV, and at 1.93 eV all of them do, a spread of 0.20 eV. By axis, it is first reached at 1.88 eV along a, 1.73 eV along b and 1.93 eV along c.", "Up to 9 eV, the mean ε₂, smoothed by 0.1 eV, has 6 peaks, of which the lowest in energy and the most prominent are 2.5 at 2.0 eV, 8.0 at 3.7 eV, 5.9 at 4.3 eV and 5.8 at 8.2 eV.", "Light of 589 nm lies above the direct gap, so the index there is the real part of a complex one, which we haven't tested and which can change fast with the wavelength. The mean index doesn't rise from 656 nm to 486, where it is 2.80 and 2.65, so it has no Abbe number.", "Sunlight (AM1.5G) offers 23.0 mA/cm² above the band gap of 1.68 eV, of which a film 500 nm thick on a mirror, with no reflection at its front, absorbs 18.0. With only the radiative loss of a perfect absorber with that gap, a film's efficiency would be 22.8%.", "The remaining notes are on the crystal's structure and ground state.", "At its size, the gap in r²SCAN+rVV10 is typically 20 to 40% too narrow, by our tests, and can be under half the real one."]}, "run_times": {"this_property": ["HSE06 single point with band energies (52 atoms, 9 k-points, bands at 7 k-points): 62 s on 32 vCPUs (AMD EPYC).", "r²SCAN+rVV10 single point with independent-particle optics (52 atoms, 30 k-points, 498 bands, k·p interpolation between the k-points): 2.0 min on 16 vCPUs (AMD EPYC).", "r²SCAN+rVV10 single point with independent-particle optics (52 atoms, 30 k-points, 1 k-point for the optics, 135 empty bands): 80 s on 16 vCPUs (AMD EPYC).", "Together these used 86 vCPU-minutes."]}}